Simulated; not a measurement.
{"formula": "C12H11Cl3N3Ru", "space_group": "P-1", "property": "effective masses", "method": {"name": "r²SCAN+rVV10 without spin–orbit coupling or phonons, as the bare bands' conductivity masses, averaged over each edge's carriers at 300 K", "program": "The DFT code and BoltzTraP2 26.3.1"}, "notes": ["A carrier's mass is the harmonic mean over directions.", "The distance to the next band is the least at one k-point, among the states within 0.1 eV of the edge.", "A density-of-states mass is that of one band with both spins which would hold as many carriers.", "The moments are held in their order, which a real crystal may have lost at 300 K. Another order, even of nearly the same energy, can halve or double a heavy mass.", "Values are capped at 50 mₑ. A heavier mass is only rough, and the interpolation's noise can make it far too light.", "Coordinates of k are in the reciprocal axes of the conventional cell.", "The remaining notes are on the crystal's structure and ground state.", "Without a U, the gap in r²SCAN+rVV10 of a compound with moments on an open d shell can be several times too narrow.", "r²SCAN+rVV10 can choose the wrong magnetic order, or give one to a crystal that really has none."], "caution": "Some of these results are doubtful; see the notes after them.", "values": {"electron_mass_mₑ": "over 50", "electron_masses_by_direction_mₑ": {"at 26° from [1−1−1]": "over 50", "at 3° from [01−1]": "over 50", "at 18° from a": "over 50"}, "electron_density_of_states_mass_mₑ": 11, "effective_density_of_conduction_states_at_300_K_per_cm3": 9.5e+20, "conduction_bottom_at": "zone-boundary point k = (0, 0, 0.5)", "distance_to_the_next_conduction_band_of_its_spin_eV": 0.0, "distance_to_the_conduction_bottom_of_the_other_spin_eV": 1.11, "hole_mass_mₑ": 14, "hole_masses_by_direction_mₑ": {"at 3° from [101]": 8.6, "at 27° from the normal to the bc plane": 13, "at 4° from the normal to the ac plane": 46}, "hole_density_of_states_mass_mₑ": 7.0, "effective_density_of_valence_states_at_300_K_per_cm3": 4.7e+20, "valence_top_at": "near k = (0.13, 0.05, 0.14)", "distance_to_the_next_valence_band_of_its_spin_eV": 0.01, "distance_to_the_valence_top_of_the_other_spin_eV": 0.31}, "structure": {"cell": {"a": 6.843, "b": 7.954, "c": 12.602, "alpha": 87.04, "beta": 88.87, "gamma": 88.97}, "sites": [["Ru", "2i", 0.1809, 0.362, 0.27], ["C", "2i", -0.0051, 0.8607, 0.1874], ["C", "2i", 0.0919, 0.7062, 0.1992], ["C", "2i", 0.1227, 0.8238, 0.575], ["C", "2i", 0.1467, 0.3925, 0.6793], ["C", "2i", 0.1771, 0.1124, 0.7558], ["C", "2i", 0.2487, 0.2407, 0.6876], ["C", "2i", 0.2692, 0.8902, 0.5016], ["C", "2i", 0.2799, 0.6683, 0.1493], ["C", "2i", 0.3506, 0.4131, 0.9196], ["C", "2i", 0.3799, 0.7815, 0.0812], ["C", "2i", 0.4341, 0.2606, 0.9548], ["C", "2i", 0.4587, 0.5225, 0.854], ["N", "2i", 0.0082, 0.7674, 0.6342], ["N", "2i", 0.0191, 0.5813, 0.2653], ["N", "2i", 0.3583, 0.5149, 0.1779], ["H", "2i", 0.0542, 0.9615, 0.1364], ["H", "2i", 0.1978, 0.4955, 0.6275], ["H", "2i", 0.2046, 0.45, 0.9445], ["H", "2i", 0.2542, -0.0074, 0.7652], ["H", "2i", 0.2417, 0.8503, 0.4217], ["H", "2i", 0.2669, 0.0276, 0.4993], ["H", "2i", 0.3116, 0.9007, 0.0576], ["H", "2i", 0.3837, 0.2273, 0.6424], ["H", "2i", 0.3541, 0.1777, 1.0102], ["H", "2i", 0.4121, 0.8414, 0.5272], ["H", "2i", 0.4015, 0.6448, 0.827], ["Cl", "2i", 0.0083, 0.2863, 0.1192], ["Cl", "2i", 0.334, 0.451, 0.4195], ["Cl", "2i", 0.3843, 0.1173, 0.2623]], "relaxed_in": "r²SCAN+rVV10", "starting_structure": "a measured one from the Crystallography Open Database"}, "ground_state": {"method": "r²SCAN+rVV10", "program": "dft", "energy_above_hull_meV_per_atom": 242, "magnetic_order": "ferromagnetic", "kind_of_order_is_decided_in_this_method": false}, "notes_on_the_results": {"notes": ["Electrons, whose edge lies at the zone-boundary point k = (0, 0, 0.5): 57 mₑ at 26° from [1−1−1], 67 at 3° from [01−1] and 170 at 18° from a, with a harmonic mean of 78. Their density-of-states mass, that of one band with both spins which would hold as many carriers as all their valleys do, is 11.3 mₑ. At the edge's own wavevector, the next band of its spin lies 0.03 eV higher. Among the states within 0.1 eV of the edge, that vertical distance falls to zero. The other spin's edge lies about 1.11 eV higher.", "The gap of these bands, 0.72 eV, is well under HSE06's, 2.02, so their edges may be other states than the real ones, or have other shapes.", "The remaining notes are on the crystal's structure and ground state.", "Its volume ends 5% smaller than in the measured structure from which it began. The calculation leaves out thermal and zero-point expansion.", "The magnetic order is undecided, since the lowest states are too close to rank with confidence.", "The ground state leaves out spin–orbit coupling, which is strong on Ru, and can change or remove the moments, and with them the order and any gap."], "on_the_method": {"known_error": "We have no test on magnets or on crystals of molecules or on bands as narrow as its electrons' and holes', whose masses depend strongly on the functional, and whose real carriers often hop as small polarons."}}, "run_times": {"this_property": ["r²SCAN+rVV10 single point with band energies, 5 runs (60 atoms, 60 k-points, spin-polarised): from 78 s (bands at 1 k-point) to 5.1 min (bands at 320 k-points) on 16 vCPUs, summing to 17 min.", "BoltzTraP2, band interpolation and Boltzmann transport (60 atoms, 8 bands, 281 irreducible k-points): 4 s on 4 vCPUs (AMD EPYC).", "Together these used 4.5 vCPU-hours."]}}